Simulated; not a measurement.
{"property": "formation energy and charge levels of a defect in a 2D semiconductor or insulator", "host": "monolayer phosphorene (black phosphorus)", "formula": "P", "defect": "C on a site of P", "symbol": "C_P", "series": ["Atoms on a site of P, in monolayer phosphorene, with what is put in changing", "Monolayers with C on the site of an atom, with the host changing"], "method": "Plane-wave PAW DFT in our DFT code, on a free-standing monolayer that repeats only in its plane, with no symmetry and no vibrations. r²SCAN+rVV10 made 70 rough relaxations in a cell of 48 sites at one k-point, from different sites, remade bonds, random moves and net spins, and from the lowest neutral shapes among 120 relaxations in the learned potential PET-MAD and in another. r²SCAN+rVV10 relaxed the lowest few at each charge in the main cell of 144 sites at Γ, and HSE06, which has no dispersion here, relaxed the lowest few of those, and each charge's shape at the next. r²SCAN+rVV10 also tried HSE06's lowest. rev-vdW-DF2 relaxed only r²SCAN+rVV10's lowest, or failing that HSE06's. Each of these three functionals has its own lattice, which is held. Forces were brought under 0.025 eV/Å. The charges from −2 to +2 were tried. The screened hybrid is a single point on HSE06's structure. It is r²SCAN with a share of exact exchange that follows the sheet's calculated screening, from 7% at short range to 100% at long range. Spin–orbit coupling is only in the values that name it, which are single points with any moment along the normal. Each listed charge's lowest state in the main cell was tested by our DFT code's search for lower electronic states. A charged cell is corrected to a lone defect by our own form of the dielectric-slab correction (after Komsa and others, Phys. Rev. X 4, 031044), with r²SCAN+rVV10's static polarisabilities and the far atoms' potentials.", "lab_check_and_known_error": "This kind missed its lab check for levels, sites and ionisation energies, and passed it for the type of doping. The levels were measured by tunnelling in Mo and W dichalcogenides on substrates, while these sheets are free, and are themselves uncertain by 0.1 to 0.35 eV. With spin–orbit shifts added, HSE06's one-electron levels missed 21 measured depths by 0.30 eV on average (14% of the gap, against a mark of 10%), mostly by being shallower, and ordered 87% of clearly different pairs rightly. Its charge transition levels missed 12 by 0.29 eV (15%), the screened hybrid's by 0.27 (14%), and both ordered only 55% rightly. HSE06 had the measured type of doping in 24 of 26 cases, and the site, shape or spin in 10 of 14, some of them measured on thicker crystals, and two hosts' ionisation energies missed by 3% on average. Before doubtful measurements were set aside those were 25 of 29, 10 of 15 and, for three hosts, 6%. No formation energy was checked against a measurement. In r²SCAN+rVV10, and mostly in Mo and W dichalcogenides, a cell about twice as large moved formation energies and levels by 0.02 eV on average (under 1% of the mean energy or gap), though a shallow carrier's can move by 0.2. In that functional VASP repeated 49 formation energies to 0.02 eV on average (0.7% of their mean size), and 99 levels to under 0.01 eV (0.3% of the gap). In 59 cases from across this kind, a search with three times the starts found an HSE06 state that was over 0.1 eV lower (4% of a typical gap) at 10 of 195 charges, by up to 0.85 eV, though at none in a Mo or W dichalcogenide.", "definitions": "A defect counts as named while its guests stay near their sites and no other atom leaves its own by most of a bond. Other defects of the same atoms, such as swaps, weren't searched in full. Charge transition levels are thermodynamic, between the lowest shapes and spins found at each charge, and include the weakly screened energy of charging a sheet in vacuum. Of the band gaps, only the screened hybrid's and G₀W₀'s have that energy too, so a level just beyond another method's edge (a negative depth) can be inside a free sheet's gap. The screened hybrid's depths can be a few tenths of an eV too large, as its gap is mostly wider than G₀W₀'s and lacks spin–orbit coupling. A substrate or a dielectric would narrow the gap, and make donors and acceptors shallower. A carrier spreads over the cell if its mean weight on the outer half of the atoms is over 60% of that on all. A charge that is only such a carrier isn't counted, and a method that doesn't hold a charge has no value for its levels. A defect that is positive at mid-gap acts as a donor, and one that is negative as an acceptor, while a neutral one may still be a deep trap. There two charges are given where a level lies within 0.1 eV, and a neutral defect's spread carrier counts as given up. The screening length is 2π times the in-plane polarisability. One-electron levels are Kohn–Sham eigenvalues above that method's valence band, aligned by the far atoms with no charge correction. They're among the ten bands on either side of the last filled one, less those that spread over the cell. Without spin or spin–orbit coupling each holds two electrons. HSE06's solid reservoirs have r²SCAN+rVV10's cells, which are scaled to its own minimum unless they hold layers, chains or molecules. In a limit that is rich in one of the host's elements, the monolayer sets the other's, and no further compound is considered. A method in which the monolayer is unstable against its elements has no such limits. Heights count from the bent sheet, and nearest atoms are in Å from the defect's middle, with z along the normal. Moments are Hirshfeld's. A small v is a vacancy.", "notes": ["At the charge +2, r²SCAN+rVV10 didn't hold a further hole at the defect.", "At the charge -2, r²SCAN+rVV10 didn't hold a further electron at the defect.", "In the screened hybrid the charge +1 is stable over less than 0.15 eV, which is within the method's error."], "host_values": {"lattice_constants_Å": {"HSE06": [3.284, 4.583], "r²SCAN+rVV10": [3.288, 4.587], "rev-vdW-DF2": [3.309, 4.541]}, "bonds_in_HSE06_Å": {"P–P": [2.2, 2.23]}, "band_gap_eV": {"HSE06": 1.6, "screened hybrid": 2.15, "r²SCAN+rVV10": 1.03, "rev-vdW-DF2": 0.78, "r²SCAN+rVV10 with spin–orbit coupling": 1.03, "G₀W₀ from r²SCAN, on HSE06's structure": 2.18}, "valence_band_from_the_vacuum_eV": {"HSE06": -5.46, "screened hybrid": -5.76, "r²SCAN+rVV10": -5.2, "rev-vdW-DF2": -5.16, "r²SCAN+rVV10 with spin–orbit coupling": -5.2}, "static_screening_length_in_r²SCAN+rVV10_Å": 32.4}, "formation_energy_when_neutral_eV": {"from graphite and black P": {"HSE06": 2.03, "r²SCAN+rVV10": 1.86, "rev-vdW-DF2": 1.81}, "with P from the monolayer itself": {"HSE06": 2.04, "r²SCAN+rVV10": 1.95, "rev-vdW-DF2": 1.91}}, "charge_with_the_Fermi_level_at_mid_gap": {"HSE06": "0", "screened hybrid": "0", "r²SCAN+rVV10": "0", "rev-vdW-DF2": "0"}, "charges_stable_within_the_gap": {"HSE06": [0, -1], "screened hybrid": [1, 0, -1]}, "charge_transition_levels": [{"transition": "(+1/0)", "caution": "Some of these results are doubtful; see the notes after them.", "from_the_vacuum_eV": {"HSE06": -5.69, "screened hybrid": -5.65, "r²SCAN+rVV10": -5.44, "rev-vdW-DF2": -5.37, "r²SCAN+rVV10 with spin–orbit coupling": -5.44}, "above_the_valence_band_eV": {"HSE06": -0.23, "screened hybrid": 0.1, "r²SCAN+rVV10": -0.24, "rev-vdW-DF2": -0.21, "r²SCAN+rVV10 with spin–orbit coupling": -0.24}, "below_the_conduction_band_eV": {"HSE06": 1.83, "screened hybrid": 2.05, "r²SCAN+rVV10": 1.27, "rev-vdW-DF2": 1.0, "r²SCAN+rVV10 with spin–orbit coupling": 1.27}, "notes_on_the_results": {"caution": ["The defect overlaps its images, so this value depends on the cell's size. In r²SCAN+rVV10 it moves by -0.24 eV from Γ to the zone's boundary."]}}, {"transition": "(0/-1)", "from_the_vacuum_eV": {"HSE06": -4.45, "screened hybrid": -4.46, "r²SCAN+rVV10": -4.43, "rev-vdW-DF2": -4.47, "r²SCAN+rVV10 with spin–orbit coupling": -4.43}, "above_the_valence_band_eV": {"HSE06": 1.01, "screened hybrid": 1.3, "r²SCAN+rVV10": 0.76, "rev-vdW-DF2": 0.68, "r²SCAN+rVV10 with spin–orbit coupling": 0.76}, "below_the_conduction_band_eV": {"HSE06": 0.59, "screened hybrid": 0.85, "r²SCAN+rVV10": 0.27, "rev-vdW-DF2": 0.1, "r²SCAN+rVV10 with spin–orbit coupling": 0.27}}], "agreement_of_the_methods": "HSE06, r²SCAN+rVV10 and rev-vdW-DF2 agree on the sign of the formation energy from the elements, and span 0.22 eV, or 11% of the largest. HSE06, screened hybrid, r²SCAN+rVV10 and rev-vdW-DF2 agree on its charge at mid-gap. From the vacuum, the 4 functionals' (+1/0) levels span 0.32 eV, or 20% of HSE06's gap. From the vacuum, the 4 functionals' (0/-1) levels span 0.04 eV, or 3% of HSE06's gap.", "states": [{"charge": 1, "method": "HSE06", "net_spin_μB": 0, "structure": "One C lies 0.57 Å inwards and 0.36 Å sideways from a site of P, with 3 P at 1.76 and 1.80 (×2) Å.", "Bader_charges_e": ["C -1.92"], "one_electron_levels_in_the_gap_eV": {"HSE06": ["0.30: empty, 85% on P, 15% on C"], "r²SCAN+rVV10 with spin–orbit coupling": ["0.14 (×2): empty"]}, "charge_correction_eV": 0.56, "nearest_atoms": ["C 0.00 0.00 0.37", "P 0.00 -1.20 -0.91", "P -1.45 0.96 0.83", "P 1.45 0.96 0.83", "P -1.65 2.01 -1.18", "P 1.65 2.01 -1.18", "P 3.21 -0.40 0.88", "P -3.21 -0.40 0.88"]}, {"charge": 0, "method": "HSE06", "net_spin_μB": 1, "structure": "One C lies 0.58 Å inwards and 0.33 Å sideways from a site of P, with 3 P at 1.78 and 1.81 (×2) Å. The sheet bends by 0.2 Å across the cell.", "largest_moments_μB": ["C 0.31", "P 0.16", "P 0.06", "P 0.06"], "Bader_charges_e": ["C -1.89"], "one_electron_levels_in_the_gap_eV": {"HSE06": ["0.79: down, empty, 76% on P, 24% on C"], "r²SCAN+rVV10 with spin–orbit coupling": ["0.09: filled", "0.39: empty"]}, "nearest_atoms": ["C 0.00 0.00 0.30", "P 0.00 -1.12 -1.07", "P 1.44 0.99 0.76", "P -1.44 0.99 0.76", "P 1.65 2.02 -1.24", "P -1.65 2.02 -1.24", "P -3.21 -0.38 0.82", "P 3.21 -0.38 0.82", "P 1.61 -2.61 -1.16", "P -1.61 -2.61 -1.16"]}, {"charge": -1, "method": "HSE06", "net_spin_μB": 0, "structure": "One C lies 0.56 Å inwards and 0.29 Å sideways from a site of P, with 3 P at 1.78 (×2) and 1.80 Å. Around a taken site of P, P–P has closed from 3.28 to 2.81 Å. The sheet bends by 0.2 Å across the cell.", "Bader_charges_e": ["C -2.05"], "one_electron_levels_in_the_gap_eV": {"HSE06": ["0.53: filled, 80% on P, 20% on C"], "r²SCAN+rVV10 with spin–orbit coupling": ["0.44 (×2): filled"]}, "charge_correction_eV": 0.61, "nearest_atoms": ["C 0.00 0.00 0.29", "P 1.40 1.01 0.71", "P -1.41 1.01 0.71", "P 0.00 -1.03 -1.18", "P 1.66 2.04 -1.28", "P -1.65 2.04 -1.29", "P 3.19 -0.33 0.81", "P -3.19 -0.33 0.80", "P 1.58 -2.57 -1.15", "P -1.58 -2.57 -1.16"]}], "lowest_neutral_shapes_of_the_search": [{"method": "r²SCAN+rVV10, roughly, in the small cell", "above_the_lowest_eV": 0.0, "net_spin_μB": 1, "structure": "One C lies 0.55 Å inwards and 0.36 Å sideways from a site of P, with 3 P at 1.79 and 1.81 (×2) Å."}, {"method": "r²SCAN+rVV10, roughly, in the small cell", "above_the_lowest_eV": 0.49, "net_spin_μB": 1, "structure": "One P lies 0.34 Å inwards and 0.89 Å sideways from a site of P, with 1 C at 1.74 Å and 2 P at 2.19 and 2.23 Å. From it, that site's other neighbours are 1 P at 2.92 Å. One C lies 1.02 Å inwards and 0.93 Å sideways from a site of P, with 3 P at 1.74 and 1.79 (×2) Å. A site of P is empty, and around it P–P is 3.23 Å, against 3.29 Å in the perfect sheet. Those two sites are 2.25 Å apart. The sheet bends by 0.3 Å across the cell."}, {"method": "r²SCAN+rVV10, roughly, in the small cell", "above_the_lowest_eV": 1.36, "net_spin_μB": 1, "structure": "One C lies 0.59 Å inwards and 1.32 Å sideways from a site of P, with 3 P at 1.78 and 1.81 (×2) Å. From it, that site's other neighbours are 1 P at 3.50 Å. Of the host's atoms, these have drawn together: P–P from 3.29 to 2.36 Å. Of the host's atoms, these have drawn apart: P–P from 2.21 to 3.05 Å. The sheet bends by 0.2 Å across the cell."}, {"method": "r²SCAN+rVV10, roughly, in the small cell", "above_the_lowest_eV": 2.22, "net_spin_μB": 1, "structure": "One P lies 0.06 Å inwards and 1.22 Å sideways from a site of P, with 1 C at 1.83 Å and 2 P at 2.23 and 2.26 Å. From it, that site's other neighbours are 1 P at 3.30 Å. One P lies 0.93 Å from the sheet's middle plane, with 1 C at 1.78 Å and 2 P at 2.22 and 2.27 Å. One C lies 1.49 Å inwards and 0.95 Å sideways from a site of P, with 3 P at 1.78, 1.80 and 1.83 Å. From it, that site's other neighbours are 1 P at 3.33 Å. A site of P is empty. The sheet bends by 0.5 Å across the cell."}], "run_times": ["r²SCAN+rVV10 single point in our DFT code (48 atoms): 12 s on 4 vCPUs (AMD EPYC).", "r²SCAN+rVV10 rough relaxations of the search, up to eight in turn, in our DFT code, 15 runs (48 atoms): 49 to 2,119 s each on 4 vCPUs (AMD EPYC, Intel Xeon).", "relaxations with a learned potential, and not DFT (48 atoms): 5 s on one shared H100.", "relaxations with the learned potential PET-MAD, and not DFT (48 atoms): 65 s on 16 vCPUs (Intel Xeon).", "r²SCAN+rVV10 single point in our DFT code, 5 runs (144 atoms): 32 to 98 s each on 16 vCPUs (AMD EPYC).", "r²SCAN+rVV10 relaxation in our DFT code, 6 runs (144 atoms): 98 to 353 s each on 16 vCPUs (AMD EPYC, Intel Xeon).", "HSE06 single point in our DFT code (144 atoms): 13 s on one H200.", "HSE06 relaxation in our DFT code, 3 runs (144 atoms): 158 to 422 s each on 16 vCPUs (AMD EPYC).", "HSE06 search for a lower electronic state in our DFT code, 3 runs (144 atoms): 996 to 2,061 s each on 16 vCPUs (AMD EPYC).", "r²SCAN+rVV10 search for a lower electronic state in our DFT code, 3 runs (144 atoms): 95 to 299 s each on 16 vCPUs (AMD EPYC).", "screened hybrid single point in our DFT code (144 atoms): 35 s on one H200.", "screened hybrid single point with a search for a lower electronic state in our DFT code, 3 runs (144 atoms): 40 to 93 s each on one H200.", "rev-vdW-DF2 single point in our DFT code (144 atoms): 20 s on 16 vCPUs (AMD EPYC).", "rev-vdW-DF2 relaxation with a search for a lower electronic state in our DFT code, 3 runs (144 atoms): 106 to 251 s each on 16 vCPUs (AMD EPYC, Intel Xeon).", "r²SCAN+rVV10 spin–orbit single point in our DFT code (144 atoms): 10 s on one H100.", "r²SCAN+rVV10 spin–orbit single point with a search for a lower electronic state in our DFT code, 3 runs (144 atoms): 14 to 31 s each on one H200."]}